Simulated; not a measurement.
{"formula": "Ga2AlSb3", "space_group": "I-4m2", "property": "point defect", "of": {"defect": "Si on Ga's site"}, "method": {"name": "DD-RSH-CAM supercell at one k-point, with the atoms held where r²SCAN+rVV10 left them after a search in PBEsol, and corrected for its size", "program": "VASP 6.6.1, with our DFT code for the band gap and the permittivities, and pydefect 0.10.1 for the correction", "known_error": "Seventeen donors' levels were 0.19 eV from measured ones on average, but the six deeper than 0.1 eV were 0.4 off and the worst 1.7."}, "notes": ["Charges from +1 to −3 were calculated, in a supercell of 54 atoms whose images lie 13.0 Å apart. There, at one mean-value k-point, away from Γ, VASP relaxed 21 defect structures with PBEsol, and then, with r²SCAN+rVV10, the best at each charge that the defect held. A relaxation stops, often at its first step in the second functional, once it is predicted to gain under 4 meV more in the first or 8 meV in the second, and that gain is counted. One that runs out of steps may have up to 50 meV left. The size correction (after Kumagai and Oba) uses a static permittivity of 14.3 to 14.4 by axis.", "Only the nearest neighbours are listed, so longer bonds may be left out.", "The remaining notes are on the crystal's structure and ground state.", "Without spin–orbit coupling, a narrow gap in r²SCAN+rVV10 of a compound of Sb, Te, Hg or Tl can be too wide as well as too narrow.", "With spin–orbit coupling a gap in r²SCAN+rVV10 is usually too narrow, so it needn't be nearer the real one than the gap without."], "caution": "Some of these results are doubtful; see the notes after them.", "structure": {"cell": {"a": 4.329, "c": 18.37}, "sites": [["Ga", "4e", 0, 0, 0.3328], ["Al", "2a", 0, 0, 0], ["Sb", "2c", 0, 0.5, 0.25], ["Sb", "4f", 0, 0.5, 0.584]], "relaxed_in": "r²SCAN+rVV10", "starting_structure": "a guess, made by putting other elements into another crystal's structure, and relaxing or resizing it with learned potentials"}, "values": {"host_band_gap_eV": 1.28, "stable_charges": [1, 0], "further_charges_may_be_stable": true, "transition_levels": [{"charges": "+1/0", "above_valence_band_eV": null, "below_conduction_band_eV": null}]}, "ground_state": {"method": "r²SCAN+rVV10", "program": "our DFT code", "energy_above_hull_meV_per_atom": 3, "magnetic_order": "none"}, "notes_on_the_results": {"notes": ["VASP then ran DD-RSH-CAM on three of the defect's structures and on the perfect cell, with the atoms held. Those are the states that were stable in r²SCAN or might become so, and the hybrid hasn't tested any other charge. The valence-band top is the perfect cell's highest level, moved by r²SCAN's step from its k-point to the true top, and the gap of 1.3 eV is DD-RSH-CAM's by our DFT code. These values leave out spin–orbit coupling, which narrows the ground state's gap by 0.21 eV. DD-RSH-CAM's share of exact exchange falls from 100% at short range to 8% at long range, which is the inverse of the crystal's electronic permittivity, and is half way between at 0.4 Å.", "As the Fermi level rises through the gap, the defect's charge goes from +1 to 0. (+1/0) isn't settled: at a charge of 0, the search for a trapped electron found only one that has at most a quarter of its orbital on any one atom, and whose depth this method can't give. It isn't known whether the defect can turn negative.", "Counting from the valence-band top, the study from r²SCAN+rVV10's energies, in HSE06's gap of 1.2 eV, has (+1/0) at 1.09 eV. That puts (+1/0) 0.09 eV below HSE06's conduction-band bottom.", "At a charge of +1, it has 4 Sb at 2.63 Å, where Ga had 4 Sb at 2.65 Å.", "These further numbers aren't settled. By DD-RSH-CAM's own states, at +1, 0 and −1, (+1/0) lies 0.02 eV inside the conduction band."]}, "run_times": {"this_property": ["Our DFT code, r²SCAN DFPT permittivity and Born charges with their ground state (6 atoms, 147 k-points, 1,176-point k-mesh for the density and further k-points of its own for the field's response): 60 s on 16 vCPUs (AMD EPYC).", "Our DFT code, RPA@r²SCAN dielectric matrix at one q-point with its ground state (6 atoms, 9 k-points, 718 empty bands, 150 eV screening cutoff): 21 s on 16 vCPUs (AMD EPYC).", "Our DFT code, DD-RSH-CAM single point (6 atoms, 147 k-points): 75 s on 16 vCPUs (AMD EPYC).", "Our DFT code, DD-RSH-CAM's screened stand-in single point with band energies (6 atoms, 147 k-points, bands at 3 k-points): 96 s on 16 vCPUs (AMD EPYC).", "Our DFT code, r²SCAN single point, 2 runs (6 atoms): 6 s (64 k-points) and 9 s (243 k-points) on 4 vCPUs (AMD EPYC).", "Our DFT code, r²SCAN single point with band energies, 3 runs (6 atoms, 147 k-points): from 7 s (bands at 4 k-points) to 14 s (bands at 92 k-points) on 4 vCPUs (AMD EPYC), summing to 29 s.", "Our DFT code, HSE06 single point with band energies (6 atoms, 147 k-points, bands at 3 k-points): 72 s on 16 vCPUs (AMD EPYC).", "Our DFT code, r²SCAN DFPT Γ-point phonons, permittivity and Born charges with their ground state (6 atoms, 147 k-points, 1,176-point k-mesh for the density and further k-points of its own for the field's response): 53 s on 16 vCPUs (AMD EPYC).", "pydefect, finite-size charge corrections, 28 runs: 2 s each on 4 vCPUs, summing to 56 s.", "Its runs, timed or not, include those on the perfect crystal, and the semilocal search for the defect's structures."]}}